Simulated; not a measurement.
{"formula": "HfO2", "space_group": "P2_1/c", "property": "a dopant's or impurity's charge states, levels and formation energy", "of": {"defect": "Al on Hf's site"}, "series": ["Guests on Hf's site in HfO2 (P2_1/c)", "Al on Hf's site in different crystals"], "results": {"r²SCAN": {"method": {"name": "r²SCAN supercell at one k-point, searched from several starting structures in PBEsol, with more supplied afterwards, corrected for its size, and set against HSE06's band edges, with the energies of the states that are stable or nearly so from a larger supercell of 144 atoms", "program": "VASP 6.6.1 for the supercells and the alignment of the band edges, and our DFT code for the host's permittivities, gap in HSE06 and competing phases, with our own scripts for the search, the relaxations and the size correction", "known_error": "As it's run here, 23 levels of single acceptors were 0.20 eV from measured ones on average, or 48% of their mean depth, and mostly too deep. It gave no value for 1 more, which may be the harder ones. The tests of the method as it's run here weren't blind: the calculation, and our rules for which values count, were refined after results on those cases had been seen, though nothing was fitted to them. With earlier builds and no larger supercell, a blind test missed our pass mark on 15 acceptors, whose depths were 0.20 eV from measured ones on average (75% of the mean depth), and mostly too large. Localised holes have come out as much as 0.8 eV too deep, which for Zn in Ga₂O₃ was 108% of the measured depth. Formation energies were checked only for 8 interstitial 3d metals in Si, and were 0.43 eV (16%) from measured ones on average, and mostly too low.", "formation_energies": "They are VASP's, all lowered by 0.20 eV, which is our DFT code's difference from it on single points at a charge of −1, each with its own elements. That is because VASP's PAW files here are lighter."}, "values": {"host_band_gap_in_HSE06_eV": 5.68, "stable_charges": [1, 0, -1], "further_charges_may_be_stable": true, "transition_levels": [{"charges": "+1/0", "above_valence_band_eV": null, "below_conduction_band_eV": null}, {"charges": "0/-1", "rests_on": "the carrier's orbital in the distorted cell without it, which avoids self-interaction", "above_valence_band_eV": 1.15, "below_conduction_band_eV": 4.53, "kind": "hole localised at the defect"}], "formation_energy_with_fermi_level_at_valence_band_top_eV": {"+1": 1.81, "0": 2.62, "-1": 3.77}, "formation_energy_with_fermi_level_in_mid_gap_eV": 0.93, "growth_for_these_energies": {"favours_the_defect": "most", "chemical_potentials_from_elements_at_0_K_eV": {"Al": -6.62, "Hf": -9.21}, "in_equilibrium_with": ["O₂ gas at 1000 K and 1 bar", "solid Al₂O₃ from the Materials Project"]}, "unpaired_electrons": {"+1": 0, "0": 1, "-1": 0}, "capture_of_a_carrier": {"charge_before": 0, "captures": "electron", "zero_phonon_line_eV": 4.53, "relaxation_energy_eV": 1.26, "mean_phonon_energy_meV": 50, "huang_rhys_factor": 25.2, "classical_barrier_to_nonradiative_capture_eV": 2.13, "emission_peak_if_radiative_eV": 3.28, "emission_width_at_300_K_eV": 0.68}}, "bader_charges": {"method": "Bader's partition of r²SCAN's density in our DFT code, on VASP's structures and spins, in units of e. They are usually much smaller than formal charges.", "by_the_cell's_charge": {"+2": {"guest": 2.59, "atom_that_it_replaces": 2.73, "nearest_neighbours": [{"element": "O", "count": 5, "mean_charge": -1.28, "in_the_perfect_crystal": -1.38}]}, "+1": {"guest": 2.6, "atom_that_it_replaces": 2.73, "nearest_neighbours": [{"element": "O", "count": 5, "in_the_perfect_crystal": -1.36}]}, "−1": {"guest": 2.59, "atom_that_it_replaces": 2.73, "nearest_neighbours": [{"element": "O", "count": 6, "mean_charge": -1.45, "in_the_perfect_crystal": -1.36}]}}}, "second_code": {"method": "Our DFT code repeated the stable states in r²SCAN as single points on VASP's structures and spins, with its own PAW files and its own energies of the elements. It then searched each for a lower electronic state, with the spin free and the atoms held. The structures, the band edges, any change in a larger supercell and any hydrogen-like estimate are taken from the first calculation, so those aren't checked. For a localised carrier only the closed shell at its structure was repeated, since its energy is taken from that.", "levels_above_valence_band": {"(0/−1)": {"VASP_eV": 1.15, "dft_eV": 1.16, "difference_as_percent_of_the_gap": 0.2}}, "formation_energy_from_the_elements_in_mid_gap": {"VASP_eV": 3.72, "dft_eV": 3.52, "difference_as_percent": -5.3}, "search_by_charge": {"+2": "It found no state more than 0.05 eV lower.", "+1": "It found no state more than 0.05 eV lower.", "−1": "It found no state more than 0.05 eV lower."}}}, "HSE06": {"method": {"name": "HSE06 supercell at one k-point, with the atoms relaxed from where r²SCAN left them after a search in PBEsol, and from the structures that were supplied afterwards, and corrected for its size, with r²SCAN's changes of energy in a larger supercell of 144 atoms", "program": "Our DFT code, after the semilocal runs in VASP 6.6.1, with our own scripts for the search, the relaxations and the size correction", "known_error": "As it's run here, 22 levels of single acceptors were 0.12 eV from measured ones on average, or 29% of their mean depth. It gave no value for 2 more, which may be the harder ones. The tests of the method as it's run here weren't blind: the calculation, and our rules for which values count, were refined after results on those cases had been seen, though nothing was fitted to them. It usually binds a localised hole less deeply than the study in r²SCAN does."}, "values": {"host_band_gap_eV": 5.72, "stable_charges": [1, -1], "further_charges_may_be_stable": true, "transition_levels": [{"charges": "+1/-1", "above_valence_band_eV": 1.17, "below_conduction_band_eV": 4.56}]}}, "DD-RSH-CAM": {"method": {"name": "DD-RSH-CAM supercell at one k-point, with the atoms relaxed from where r²SCAN left them after a search in PBEsol, and from the structures that were supplied afterwards, and corrected for its size, with r²SCAN's changes of energy in a larger supercell of 144 atoms", "program": "Our DFT code, after the semilocal runs in VASP 6.6.1, with our own scripts for the search, the relaxations and the size correction", "known_error": "As it's run here, 20 levels of single acceptors were 0.53 eV from measured ones on average, or 122% of their mean depth, and mostly too deep. We count that as a miss. It gave no value for 4 more, which may be the harder ones. The tests of the method as it's run here weren't blind: the calculation, and our rules for which values count, were refined after results on those cases had been seen, though nothing was fitted to them. Localised holes have come out over 1 eV too deep, which for Li in MgO is over 150% of the measured depth."}, "values": {"host_band_gap_eV": 6.84, "stable_charges": [1, -1], "further_charges_may_be_stable": true, "transition_levels": [{"charges": "+1/-1", "above_valence_band_eV": 1.97, "below_conduction_band_eV": 4.88}]}}}, "formation_energy_from_the_elements_in_mid_gap": {"about": "The guest comes from its element at 0 K, and any atom that it replaces returns to its own, so no compound limits their chemical potentials. The Fermi level is in the middle of HSE06's gap, and each method has its own lowest charge there. The elements have r²SCAN's structures and magnetic orders in each method, but for weak moments and moves worth under 0.05 eV, and any change that r²SCAN found in a larger supercell is added in each. Unless it's noted otherwise, the r²SCAN and rev-vdW-DF2 values are VASP's, shifted by our DFT code's difference from it on single points in r²SCAN. The HSE06 value comes from the same code and supercells as its levels, with no dispersion forces. The rev-vdW-DF2 value comes from single points in VASP on r²SCAN's structures and spins, at each charge within 0.5 eV of the lowest in r²SCAN. HSE06's and rev-vdW-DF2's formation energies haven't been checked against measurements. HSE06's value rests on elemental Hf, and a hybrid is poorly suited to a metal with partly filled d bands.", "r²SCAN": {"program": "VASP, shifted towards our DFT code", "charge": -1, "energy_eV": 3.52}, "HSE06": {"program": "our DFT code", "charge": -1, "energy_eV": 3.58, "by_charge_with_fermi_level_at_valence_band_top_eV": {"+1": 4.11, "−1": 6.44}}, "rev-vdW-DF2": {"program": "VASP, shifted towards our DFT code", "charge": -1, "energy_eV": 3.15}, "agreement": {"on_the_sign": "they agree", "spread_eV": 0.43, "spread_as_percent_of_the_mean_size": 13}}, "explaining_quantities": {"about": "These are for the first supercell, and the charges that came out stable, except those whose energy is only an estimate. Each functional relaxes from the last one's structure, and stops once it's predicted to gain under 8 meV more (16 in r²SCAN, after its first step), so distances may be a few hundredths of an Å off its own minimum, or still the last one's. One k-point can split bonds that should be equal, by as much as 6% for a soft centre in a narrow gap, and so a splitting of that size doesn't show a real distortion. A guest's move off its site may be false too. Orbitals are Kohn–Sham ones at the supercell's one k-point, which misses the band edges, and count from that functional's own valence-band top with no correction for the cell's charge, so they aren't transition levels. The nearest atoms needn't all be bonded.", "host_band_edges_on_r²SCAN's_structure_with_the_mean_potentials_aligned": {"r²SCAN": {"valence_band_top_eV": 0.0, "conduction_band_bottom_eV": 4.55}, "HSE06": {"valence_band_top_eV": -0.7, "conduction_band_bottom_eV": 4.98}}, "host_static_permittivity_in_r²SCAN_principal_values": [14.6, 18.2, 20.1], "r²SCAN": {"moments_and_shares": "within VASP's atomic spheres", "nearest_atoms_of_the_replaced_atom_Å": {"O": [2.04, 2.05, 2.13, 2.14, 2.16, 2.24, 2.25]}, "by_charge": {"+2": {"is_settled": false, "nearest_atoms_Å": {"O": [1.84, 1.84, 1.87, 1.9, 1.93, 2.6, 2.65]}, "guest_off_its_site_Å": 0.69, "largest_move_of_a_host_atom_Å": 1.42, "the_cell's_moment_μB": 1, "moment_on_the_guest_μB": 0.0, "highest_filled_orbital": {"eV": -0.05, "percent_on_the_guest": 0}, "lowest_empty_orbital": {"eV": 1.1, "percent_on_the_guest": 0}}, "+1": {"no_atom_moved_in_this_functional": true, "nearest_atoms_Å": {"O": [1.83, 1.87, 1.91, 1.92, 2.0, 2.34, 2.78]}, "guest_off_its_site_Å": 0.46, "largest_move_of_a_host_atom_Å": 1.13, "the_cell's_moment_μB": 0, "highest_filled_orbital": {"eV": -0.1, "percent_on_the_guest": 0}, "lowest_empty_orbital": {"eV": 3.51, "percent_on_the_guest": 0}}, "0": {"nearest_atoms_Å": {"O": [1.86, 1.93, 1.97, 2.03, 2.04, 2.08, 2.88]}, "guest_off_its_site_Å": 0.35, "largest_move_of_a_host_atom_Å": 0.31, "percent_of_the_trapped_carrier_on_the_guest": 0}, "-1": {"no_atom_moved_in_this_functional": true, "nearest_atoms_Å": {"O": [1.87, 1.94, 1.97, 2.07, 2.1, 2.16, 2.78]}, "guest_off_its_site_Å": 0.24, "largest_move_of_a_host_atom_Å": 0.3, "the_cell's_moment_μB": 0, "highest_filled_orbital": {"eV": 0.01, "percent_on_the_guest": 0}, "lowest_empty_orbital": {"eV": 4.85, "percent_on_the_guest": 0}}}}, "HSE06": {"moments_and_shares": "Hirshfeld's and Voronoi's, in our DFT code", "nearest_atoms_of_the_replaced_atom_Å": {"O": [2.04, 2.05, 2.13, 2.14, 2.16, 2.24, 2.25]}, "by_charge": {"+2": {"is_settled": false, "nearest_atoms_Å": {"O": [1.83, 1.83, 1.88, 1.89, 1.93, 2.59, 2.64]}, "guest_off_its_site_Å": 0.69, "largest_move_of_a_host_atom_Å": 1.43, "the_cell's_moment_μB": 1, "moment_on_the_guest_μB": 0.01, "highest_filled_orbital": {"eV": -0.02, "percent_on_the_guest": 0}, "lowest_empty_orbital": {"eV": 2.48, "percent_on_the_guest": 1}}, "+1": {"nearest_atoms_Å": {"O": [1.8, 1.85, 1.89, 1.9, 1.98, 2.36, 2.72]}, "guest_off_its_site_Å": 0.46, "largest_move_of_a_host_atom_Å": 1.12, "the_cell's_moment_μB": 0, "highest_filled_orbital": {"eV": -0.08, "percent_on_the_guest": 0}, "lowest_empty_orbital": {"eV": 5.49, "percent_on_the_guest": 1}}, "-1": {"nearest_atoms_Å": {"O": [1.86, 1.93, 1.96, 2.06, 2.09, 2.15, 2.78]}, "guest_off_its_site_Å": 0.24, "largest_move_of_a_host_atom_Å": 0.3, "the_cell's_moment_μB": 0, "highest_filled_orbital": {"eV": 0.02, "percent_on_the_guest": 0}, "lowest_empty_orbital": {"eV": 6.02, "percent_on_the_guest": 1}}}}, "DD-RSH-CAM": {"moments_and_shares": "Hirshfeld's and Voronoi's, in our DFT code", "nearest_atoms_of_the_replaced_atom_Å": {"O": [2.05, 2.05, 2.13, 2.14, 2.15, 2.24, 2.25]}, "by_charge": {"+2": {"is_settled": false, "nearest_atoms_Å": {"O": [1.81, 1.82, 1.88, 1.89, 1.92, 2.6, 2.65]}, "guest_off_its_site_Å": 0.71, "largest_move_of_a_host_atom_Å": 1.47, "the_cell's_moment_μB": 1, "moment_on_the_guest_μB": 0.0, "highest_filled_orbital": {"eV": 0.0, "percent_on_the_guest": 0}, "lowest_empty_orbital": {"eV": 4.03, "percent_on_the_guest": 1}}, "+1": {"nearest_atoms_Å": {"O": [1.79, 1.85, 1.89, 1.89, 1.98, 2.39, 2.72]}, "guest_off_its_site_Å": 0.47, "largest_move_of_a_host_atom_Å": 1.14, "the_cell's_moment_μB": 0, "highest_filled_orbital": {"eV": -0.09, "percent_on_the_guest": 0}, "lowest_empty_orbital": {"eV": 6.86, "percent_on_the_guest": 1}}, "-1": {"nearest_atoms_Å": {"O": [1.85, 1.92, 1.96, 2.06, 2.09, 2.16, 2.79]}, "guest_off_its_site_Å": 0.24, "largest_move_of_a_host_atom_Å": 0.31, "the_cell's_moment_μB": 0, "highest_filled_orbital": {"eV": 0.0, "percent_on_the_guest": 0}, "lowest_empty_orbital": {"eV": 7.14, "percent_on_the_guest": 1}}}}}, "structure": {"host": {"relaxed_in": "r²SCAN", "relaxed_by": "our DFT code", "cell": {"a": 5.113, "b": 5.182, "c": 5.295, "beta": 99.47}, "sites": [["Hf", "4e", 0.2237, 0.0419, 0.2917], ["O", "4e", 0.052, 0.7423, 0.5215], ["O", "4e", 0.4299, 0.1661, 0.6561]], "starting_structure": "a measured one from the Crystallography Open Database"}, "defect_in_r²SCAN": {"supercell_vectors_Å": [[5.978, -5.182, -5.23], [5.978, 5.182, -5.23], [3.385, 0.0, 10.441]], "the_16_nearest_atoms_from_the_guest_by_charge_Å": {"+2, not settled": [["O", -0.92, 1.21, 1.03], ["O", -0.09, -1.32, -1.28], ["O", 1.85, 0.31, -0.08], ["O", -0.42, -1.37, 1.24], ["O", -0.44, 1.15, -1.49], ["O", 1.99, 1.56, -0.58], ["O", 1.41, 0.75, 2.11], ["O", -2.76, -0.97, 0.41], ["Hf", -1.59, -2.51, -0.34], ["Hf", -2.04, -0.32, 2.27], ["Hf", -1.13, -0.3, -2.95], ["Hf", -1.58, 2.75, -0.34], ["Hf", 0.27, 2.31, 2.66], ["Hf", 1.03, 2.32, -2.55], ["O", -2.31, -1.82, -2.25], ["O", -3.28, 1.63, -0.66]], "+1": [["O", 1.67, -0.73, 0.0], ["O", -1.07, -1.19, 0.97], ["O", 0.12, 1.49, -1.18], ["O", 0.71, 1.02, 1.47], ["O", -0.71, -1.01, -1.58], ["O", -1.69, 1.45, 0.74], ["O", -1.16, 1.55, -1.99], ["Hf", 2.43, -0.05, 1.88], ["Hf", -2.23, -2.21, -0.68], ["Hf", -2.67, -0.02, 1.91], ["O", 1.27, -1.55, 2.63], ["Hf", -0.45, 2.49, 2.29], ["O", -3.46, -0.78, 0.09], ["Hf", -0.41, -2.69, 2.34], ["O", 1.18, -3.32, -0.98], ["Hf", 2.88, -2.2, -0.7]], "0": [["O", 1.63, -0.89, 0.03], ["O", 0.71, 0.84, 1.59], ["O", -1.08, -1.33, 0.97], ["O", -0.7, -1.08, -1.57], ["O", -1.51, 1.23, 0.59], ["O", 1.04, 1.52, -0.96], ["O", -1.3, 1.46, -2.12], ["Hf", 2.42, -0.21, 1.9], ["Hf", -2.23, -2.31, -0.7], ["Hf", -0.46, 2.34, 2.29], ["Hf", -2.7, -0.22, 1.9], ["O", 1.25, -1.72, 2.64], ["O", -3.47, -0.9, 0.06], ["Hf", -2.22, 2.75, -0.73], ["Hf", -0.46, -2.82, 2.35], ["Hf", 2.83, -2.35, -0.71]], "-1": [["O", 1.56, -1.03, 0.12], ["O", 0.63, 0.7, 1.69], ["O", 0.93, 1.48, -0.89], ["O", -1.61, 1.1, 0.7], ["O", -0.78, -1.23, -1.52], ["O", -1.18, -1.48, 1.04], ["O", -1.43, 1.28, -2.02], ["Hf", 2.33, -0.37, 1.99], ["Hf", -0.55, 2.19, 2.39], ["Hf", -2.3, -2.45, -0.62], ["Hf", -2.77, -0.37, 1.98], ["O", 1.15, -1.87, 2.73], ["Hf", -2.31, 2.61, -0.64], ["Hf", 0.28, 2.18, -2.79], ["O", 3.41, 1.18, 0.77], ["O", -3.55, -1.03, 0.13]]}}}, "notes": {"on all the methods": ["Charges from +2 to −1 were calculated, in a supercell of 72 atoms whose images lie 9.5 Å apart. There, at one mean-value k-point, away from Γ, VASP relaxed 46 defect structures with PBEsol, and then, with r²SCAN, the best at each charge that the defect held. A relaxation stops, often at its first step in the second functional, once it is predicted to gain under 4 meV more in the first or 8 meV in the second (16 after its first step), and that gain is counted. One that runs out of steps may have up to 50 meV left. The size correction (after Kumagai and Oba) uses a static permittivity of 15 to 20 by axis. Of the structures in PBEsol, 16 began from random distortions, at charges of +1 and −1, and eleven of these came to no usable end. Where PBEsol left other forms near the best there, the lowest few were relaxed in r²SCAN too. That stage found no clearly lower state that is counted. After all that, one more structure was supplied, since other runs of ours suggested a lower state or a further stable charge. At +2 there was one from a separate search of ours for the same defect, in r²SCAN and HSE06, whose moves of the atoms were copied from a wider supercell. That one was relaxed in r²SCAN in the first supercell and, if it was sound there, in the larger one, which decides. At +2 it gave the only state that the defect holds by itself in r²SCAN. This study's search in PBEsol hadn't reached +2. No such find was supplied at other charges, whose changes in the larger supercell stay as they were.", "This Al has no valence electron left to give once the defect's charge is −1, so at +1 the further holes are on the host's atoms.", "Only the nearest neighbours are listed, so longer bonds may be left out.", "Every value leaves out spin–orbit coupling, which in r²SCAN hardly changes the host's gap.", "The host was relaxed with its symmetry kept. On a coarser k-mesh that both codes took, VASP's gap with the supercell's PAW files differs from our DFT code's in HSE06 by −0.087 eV (−1.5%), and in DD-RSH-CAM by −0.165 eV (−2.4%). The conduction-band bottom is set by our DFT code's gap, so depths below it from VASP's cells would change by as much against VASP's own.", "DD-RSH-CAM's share of exact exchange comes from the electronic permittivity in r²SCAN, and wasn't made self-consistent. Fitted to the screening in the random-phase approximation on r²SCAN's bands, its inverse range is 1.51 Å⁻¹.", "The search can still miss a lower structure. In 91 settled defects of a random sample, twelve further random starting structures at each charge that they held lowered the least energy at some Fermi level by over 0.1 eV in 11, in r²SCAN's first supercell. The median of those falls was 0.4 eV (17% of the gap), and the largest 1.9 eV. Counting unstable charges too, 27 of 424 states fell by over 0.1 eV. This record's values include no such further random structures.", "To scale any error here, 0.1 eV is 1.8% of this crystal's gap in HSE06. The tests and other runs of ours that the methods' notes cite mostly used earlier builds of the programs."], "on r²SCAN": ["Aligned by the mean electrostatic potential, HSE06's valence-band top lies 0.70 eV below r²SCAN's, and its conduction-band bottom 0.43 eV above r²SCAN's, whose gap is 4.55 eV with the supercell's settings. Unless it is said below, a deep level stays put while those edges move, so its depth changes by that edge's shift.", "With r²SCAN, VASP also relaxed the states that are stable or nearly so in a larger supercell, of 144 atoms whose images lie 12.4 Å apart, and corrected them likewise. That changed their energies by −0.01 eV at +2, +0.06 eV at +1, +0.02 eV at 0 with the hole trapped and +0.03 eV at −1. The results include those changes, while the structures and the relaxation that follows a capture are the first cell's. Any other charge takes the change of the nearest one that was repeated without a trapped carrier. Counting from the valence-band top, the first cell alone gave (+2/+1) at 0.40 eV; (+1/0) unsettled at 0.85 eV; (0/−1) at 1.15 eV. Not all of that is settled.", "The level (+1/0) isn't settled, since if the localised hole comes out too deep, it comes out too near the valence band. The crossing (+1/−1) doesn't depend on that, and lies 0.98 eV above the valence-band top. At the level (0/−1) the hole is localised on a single O (one with 1 Al and 2 Hf neighbours). Its energy is taken from the orbital that it empties, in the distorted cell with that orbital filled, since r²SCAN would spread it out, and moves with the valence-band top from r²SCAN to HSE06.", "At a charge of −1, it has 6 O at 1.87 to 2.16 Å, where Hf had 7 O at 2.04 to 2.25 Å (of which 1 O is now 2.78 Å away). At a charge of +1, it has 6 O at 1.83 to 2.34 Å, where Hf had 7 O at 2.04 to 2.25 Å (of which 1 O is now 2.78 Å away), and lies 0.5 Å off the site, and one O atom has moved 1.1 Å off its site, and two O have formed a bond of 1.51 Å. At a charge of +2, with one unpaired electron and 88% of the atoms' spin on three O, it has 5 O at 1.84 to 1.93 Å, where Hf had 7 O at 2.04 to 2.25 Å (of which 2 O are now 2.60 to 2.65 Å away), and lies 0.7 Å off the site, and one O atom has moved 1.4 Å off its site, and two O have formed a bond of 1.35 Å. At a charge of 0 the defect has the localised hole. 77% of its orbital is on one O. The O's bond to Al, of 1.97 Å, lengthens by 0.12 Å, and its 2 bonds to Hf, of 2.08 to 2.12 Å, lengthen by between 0.15 and 0.21 Å.", "At a charge of 0 the defect can capture an electron from the conduction-band bottom, which frees 4.53 eV. The atoms then move, by 3.1 amu^½ Å in mass-weighted distance, and give 1.26 eV to phonons, so the emission peaks at 3.28 eV. Of that relaxation, 0.35 eV is the correction for the cell's size, mostly for the ions' polarisation beyond it. The motion and its forces are only those within the cell. By the forces that set off that motion, the phonons' mean energy is 50 meV, and so the Huang–Rhys factor is 25. That makes the band 0.59 eV wide at half its height in the cold, and 0.68 eV at 300 K. The two states' parabolas cross 2.1 eV up, which is the classical barrier to capture without light. Any error in HSE06's gap passes into these energies. Stiff modes rule the phonons' mean energy, so the Huang–Rhys factor is a lower bound. In our tests of an earlier version of this method in GaN, emission peaks were 0.15 to 0.9 eV too low, or 4 to 26% of its gap.", "The study stops at a charge of +2, though the defect may have more electrons to lose. So a level may be missing, and the formation energy too high where the Fermi level is low.", "At a charge of +2 the last hole lies on the host, is repelled by the defect, and is bound by less than the valence-band top moves from r²SCAN to HSE06, so that charge isn't counted. By this method a hole also traps itself in the perfect crystal, by 0.40 eV, so no more than the rest of its depth binds it to the defect. Whether a charge more positive than +1 is stable isn't known, since that turns on an energy that this method can't give.", "These numbers aren't settled, and are only for information. Counted from the valence-band top, the runs put the level (+2/+1) at 0.47 eV and the level (+1/0) at 0.81 eV.", "O₂ is taken as no richer than at 1000 K and 1 bar, and all else is at 0 K. With the Fermi level less than 1.91 eV below the conduction-band bottom its energy is below zero, so it would form until it had pushed the Fermi level back.", "The charge 0 is stable by only 0.17 eV, which is within this method's error, so it may not be stable at all. HSE06 often makes so wide a gap too narrow, by a few tenths of an eV or, in the widest, by over 2 eV, so levels may lie further from one edge or both than is given, and one just inside the true gap may be missed. The edges' error also passes into the formation energies of charged states, and of those with a shallow or localised carrier.", "The chemical potentials rest on energies at 0 K in r²SCAN, by our DFT code, of the elements, the host and any competing phases, each relaxed within its symmetry and searched for lower magnetic states in small cells. Those phases were picked from lists of known and predicted crystals by earlier calculations and learned potentials' estimates, so one may have been missed. Unmeasured cells that seem to be only the host with a little of the guest weren't counted.", "Between the charges +2 and +1 this Al's Bader charge changes by only 0.01 e, so the carriers that make that difference probably lie mostly on the host's atoms.", "Between the charges +1 and −1 this Al's Bader charge changes by only 0.01 e, so the carriers that make that difference probably lie mostly on the host's atoms."], "on HSE06": ["Our DFT code then relaxed the perfect cell and five of the defect's structures in HSE06, on the same lattice. The perfect cell's atoms hardly moved. The valence-band top and the gap of 5.72 eV are HSE06's by our DFT code for the crystal's own cell, whose atoms were relaxed likewise, but on a k-mesh and with its symmetry kept. That widened the gap by 0.04 eV.", "A charge of +2 isn't counted, since in r²SCAN the last carrier at +2 lies on the host, and is repelled by the defect.", "At each structure's end our DFT code searched for a lower electronic state, with the net spin free. The atoms were held in that search, so it can miss a state that is lower only once they have moved. For the states that count it found none more than 0.03 eV lower.", "Last, this hybrid relaxed the defect straight from each supplied structure. At +2 that gave the state that counts, whose gain on relaxing is from there.", "With r²SCAN, VASP also relaxed the states that are stable or nearly so in a larger supercell, of 144 atoms whose images lie 12.4 Å apart, and corrected them likewise. That changed their energies by −0.01 eV at +2, +0.06 eV at +1, +0.02 eV at 0 and +0.03 eV at −1. HSE06 wasn't run in that cell, and its energies at those charges are given the same changes. Any other charge takes the change of the nearest one that was repeated without a trapped carrier. Where its own hole is spread and not trapped, that state takes the change of the one without it.", "As the Fermi level rises through the gap, the defect's charge seems to go from +2 to +1, then −1. (+2/+1) isn't settled, and came out 0.55 eV above the valence-band top and 5.17 eV below the conduction-band bottom. (+1/−1) lies 1.17 eV above the valence-band top and 4.56 eV below the conduction-band bottom. It takes more than one electron at once (negative U), and there the charge 0 lies 0.32 eV higher.", "Counting from the valence-band top, the study from r²SCAN's energies, in HSE06's gap of 5.68 eV on r²SCAN's structure, has (+2/+1) at 0.47 eV; (+1/0) unsettled at 0.81 eV; (0/−1) at 1.15 eV. That study's energy at a charge of 0 isn't plain r²SCAN's, whose self-interaction tends to spread a carrier. The trapped hole's energy is taken from its orbital, as calculated in the same structure without that carrier. Not all of that study's levels are settled.", "At a charge of −1, it has 6 O at 1.86 to 2.15 Å, where Hf had 7 O at 2.04 to 2.24 Å (of which 1 O is now 2.78 Å away). At a charge of +1, it has 5 O at 1.80 to 1.98 Å, where Hf had 7 O at 2.04 to 2.24 Å (of which 2 O are now 2.36 to 2.72 Å away), and lies 0.5 Å off the site, and one O atom has moved 1.1 Å off its site, and two O have formed a bond of 1.47 Å. At a charge of +2, with one unpaired electron and 80% of the atoms' spin on two O, it has 5 O at 1.83 to 1.93 Å, where Hf had 7 O at 2.04 to 2.24 Å (of which 2 O are now 2.59 to 2.64 Å away), and lies 0.7 Å off the site, and one O atom has moved 1.4 Å off its site, and two O have formed a bond of 1.31 Å.", "The defect's own relaxation in HSE06 gained 0.43 eV at +2, 0.05 eV at +1, 0.02 eV at 0 and 0.01 eV at −1. With self-interaction taken out, the study in r²SCAN traps a hole 1.15 eV from the valence-band top, at a charge of 0. Methods can differ by half an eV or more on such a carrier, even on one structure.", "The following capture's numbers are only for information, and aren't settled, since one of its two states isn't counted as stable. At a charge of 0 the defect can capture an electron from the conduction-band bottom, which frees 4.87 eV. The atoms then move, by 3.3 amu^½ Å in mass-weighted distance, and give 1.49 eV to phonons, so the emission peaks at 3.38 eV. Of that relaxation, 0.39 eV is the correction for the cell's size, mostly for the ions' polarisation beyond it. The motion and its forces are only those within the cell. By the forces that set off that motion, the phonons' mean energy is 50 meV, and so the Huang–Rhys factor is 30. That makes the band 0.65 eV wide at half its height in the cold, and 0.75 eV at 300 K. The two states' parabolas cross 1.9 eV up, which is the classical barrier to capture without light. Any error in HSE06's gap passes into these energies. This capture is at the level (0/−1), 0.85 eV above the valence-band top and 4.87 eV below the conduction-band bottom. That isn't among the levels above, since the state at a charge of 0 misses being stable by 0.32 eV where it comes nearest. In that state, with one unpaired electron and 81% of the atoms' spin on one O, it has 6 O at 1.85 to 2.09 Å, where Hf had 7 O at 2.04 to 2.24 Å (of which 1 O is now 2.88 Å away), and lies 0.4 Å off the site.", "The study stops at a charge of +2, though the defect may have more electrons to lose. So a level may be missing where the Fermi level is low.", "HSE06 often makes so wide a gap too narrow, by a few tenths of an eV or, in the widest, by over 2 eV, so levels may lie further from one edge or both than is given, and one just inside the true gap may be missed.", "The search can miss holes that are trapped on separate anions, and the hybrid was given a further start for them only where its notes say so, on one choice of atoms. So a state with several holes may lie lower than any here, by some tenths of an eV or more, which would move or add levels on the valence band's side."], "on DD-RSH-CAM": ["Our DFT code then relaxed the perfect cell and five of the defect's structures in DD-RSH-CAM, on the same lattice. The perfect cell's atoms moved by up to 0.02 Å, which gained 0.04 eV, and the defect's structures were given the same moves beforehand. The valence-band top and the gap of 6.84 eV are DD-RSH-CAM's by our DFT code for the crystal's own cell, whose atoms were relaxed likewise, but on a k-mesh and with its symmetry kept. That widened the gap by 0.09 eV. DD-RSH-CAM's share of exact exchange falls from 100% at short range to 22% at long range, which is the inverse of the crystal's electronic permittivity, and is half way between at 0.3 Å. Where a band edge is made of d levels whose shell isn't full, DD-RSH-CAM's gap can be far too wide: by 1 to 3 eV in the monoxides from MnO to NiO (Liu et al., 2020, J. Phys.: Condens. Matter 32, 015502). In our tests it is 0.7 eV too wide in TiO₂, whose shell is empty, and in LiCoO₂, whose cobalt has no moment, it is 6.5 eV where HSE06 gives 4.2.", "A charge of +2 isn't counted, since in r²SCAN the last carrier at +2 lies on the host, and is repelled by the defect.", "At each structure's end our DFT code searched for a lower electronic state, with the net spin free. The atoms were held in that search, so it can miss a state that is lower only once they have moved. For the states that count it found none more than 0.03 eV lower.", "Last, this hybrid relaxed the defect straight from each supplied structure. At +2 that gave the state that counts, whose gain on relaxing is from there.", "With r²SCAN, VASP also relaxed the states that are stable or nearly so in a larger supercell, of 144 atoms whose images lie 12.4 Å apart, and corrected them likewise. That changed their energies by −0.01 eV at +2, +0.06 eV at +1, +0.02 eV at 0 and +0.03 eV at −1. DD-RSH-CAM wasn't run in that cell, and its energies at those charges are given the same changes. Any other charge takes the change of the nearest one that was repeated without a trapped carrier. Where its own hole is spread and not trapped, that state takes the change of the one without it.", "As the Fermi level rises through the gap, the defect's charge seems to go from +2 to +1, then −1. (+2/+1) isn't settled, and came out 1.29 eV above the valence-band top and 5.55 eV below the conduction-band bottom. (+1/−1) lies 1.97 eV above the valence-band top and 4.88 eV below the conduction-band bottom. It takes more than one electron at once (negative U), and there the charge 0 lies 0.15 eV higher.", "Counting from the valence-band top, the study from r²SCAN's energies, in HSE06's gap of 5.7 eV, has (+2/+1) at 0.47 eV; (+1/0) unsettled at 0.81 eV; (0/−1) at 1.15 eV. That puts (+2/+1) 5.21 eV and (0/−1) 4.53 eV below HSE06's conduction-band bottom. That study's energy at a charge of 0 isn't plain r²SCAN's, whose self-interaction tends to spread a carrier. The trapped hole's energy is taken from its orbital, as calculated in the same structure without that carrier. Not all of that study's levels are settled.", "At a charge of −1, it has 6 O at 1.85 to 2.16 Å, where Hf had 7 O at 2.04 to 2.25 Å (of which 1 O is now 2.79 Å away). At a charge of +1, it has 5 O at 1.79 to 1.98 Å, where Hf had 7 O at 2.04 to 2.25 Å (of which 2 O are now 2.39 to 2.72 Å away), and lies 0.5 Å off the site, and one O atom has moved 1.1 Å off its site, and two O have formed a bond of 1.44 Å. At a charge of +2, with one unpaired electron and 85% of the atoms' spin on two O, it has 5 O at 1.81 to 1.92 Å, where Hf had 7 O at 2.04 to 2.25 Å (of which 2 O are now 2.60 to 2.65 Å away), and lies 0.7 Å off the site, and one O atom has moved 1.5 Å off its site, and two O have formed a bond of 1.30 Å.", "The defect's own relaxation in DD-RSH-CAM gained 0.48 eV at +2, 0.08 eV at +1, 0.04 eV at 0 and 0.02 eV at −1. With self-interaction taken out, the study in r²SCAN traps a hole 1.15 eV from the valence-band top, at a charge of 0. Methods can differ by half an eV or more on such a carrier, even on one structure.", "The following capture's numbers are only for information, and aren't settled, since one of its two states isn't counted as stable. At a charge of 0 the defect can capture an electron from the conduction-band bottom, which frees 5.02 eV. The atoms then move, by 3.6 amu^½ Å in mass-weighted distance, and give 1.61 eV to phonons, so the emission peaks at 3.41 eV. Of that relaxation, 0.39 eV is the correction for the cell's size, mostly for the ions' polarisation beyond it. The motion and its forces are only those within the cell. By the forces that set off that motion, the phonons' mean energy is 50 meV, and so the Huang–Rhys factor is 32. That makes the band 0.67 eV wide at half its height in the cold, and 0.77 eV at 300 K. The two states' parabolas cross 1.8 eV up, which is the classical barrier to capture without light. Any error in DD-RSH-CAM's gap passes into these energies. This capture is at the level (0/−1), 1.82 eV above the valence-band top and 5.02 eV below the conduction-band bottom. That isn't among the levels above, since the state at a charge of 0 misses being stable by 0.15 eV where it comes nearest. In that state, with one unpaired electron and 88% of the atoms' spin on one O, it has 6 O at 1.84 to 2.11 Å, where Hf had 7 O at 2.04 to 2.25 Å (of which 1 O is now 2.91 Å away), and lies 0.4 Å off the site.", "The study stops at a charge of +2, though the defect may have more electrons to lose. So a level may be missing where the Fermi level is low.", "The search can miss holes that are trapped on separate anions, and the hybrid was given a further start for them only where its notes say so, on one choice of atoms. So a state with several holes may lie lower than any here, by some tenths of an eV or more, which would move or add levels on the valence band's side."]}, "run_times": ["HSE06 single point, with a search for lower states, in our DFT code, 2 runs (72 atoms): 15 to 22 s each on one H100.", "HSE06 relaxation, with a search for lower states, in our DFT code, 4 runs (72 atoms): 14 to 32 s each on one H100.", "HSE06 band edges of the host in our DFT code (12 atoms): 18 s on 16 vCPUs (AMD EPYC).", "HSE06 relaxation of the host's own cell in our DFT code (12 atoms): 77 s on 8 vCPUs (AMD EPYC).", "HSE06 band edges of the host in our DFT code (12 atoms): 34 s on 8 vCPUs (AMD EPYC).", "HSE06 relaxation, with a search for lower states, in our DFT code, 2 runs (72 atoms): 28 to 38 s each on one H200.", "DD-RSH-CAM single point, with a search for lower states, in our DFT code (72 atoms): 31 s on one H100.", "DD-RSH-CAM relaxation, with a search for lower states, in our DFT code, 4 runs (72 atoms): 22 to 66 s each on one H100.", "DD-RSH-CAM band edges of the host in our DFT code (12 atoms): 44 s on 16 vCPUs (AMD EPYC).", "DD-RSH-CAM relaxation of the host's own cell in our DFT code (12 atoms): 110 s on 8 vCPUs (AMD EPYC).", "DD-RSH-CAM band edges of the host in our DFT code (12 atoms): 155 s on 8 vCPUs (Intel Xeon).", "DD-RSH-CAM relaxation, with a search for lower states, in our DFT code, 2 runs (72 atoms): 30 to 48 s each on one H200.", "DD-RSH-CAM single point, with a search for lower states, in our DFT code (72 atoms): 15 s on one H200.", "HSE06 single point of a reference in our DFT code, 2 runs (1 to 2 atoms): 11 to 61 s each on 8 vCPUs (AMD EPYC).", "r²SCAN single point, with a search for lower states, in our DFT code, 5 runs (72 atoms): 40 to 146 s each on 8 vCPUs (AMD EPYC, AMD EPYC 9755, Intel Xeon).", "r²SCAN single point of a reference in our DFT code, 2 runs (1 to 2 atoms): 3 to 7 s each on 8 vCPUs (AMD EPYC)."]}